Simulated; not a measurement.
{"material": "NiAl with Bi on 1 of 10 Al sites", "family": "alloyed compounds of solder joints and wire bonds", "design": {"compound": "NiAl", "pad_additive": "none", "pad_percent": 20, "solder_additive": "Bi", "solder_percent": 10}, "formula": "Ni10Al9Bi", "started_from": "a measured structure of the plain compound (Wyckoff, Crystal Structures, volume 1, 1963; Crystallography Open Database 9008802)", "space_group_of_that_start": "Pm-3m", "method": "r²SCAN, at 0 K, with the cell and atoms relaxed and without spin–orbit coupling", "check_against_measurements": {"summary": "For plain compounds the change of volume passed its check against diffraction, where differences between two missed by 1.6 percentage points (root mean square, 106 crystals), or 2.1 for those of Fe and Co (19). So did an additive's effect on it in alloys without Fe or Co, missing by 0.8 in 10 series. The heat was compared with calorimetry on 52 crystals, and on 11 additions, whose effects it missed by 3.7 kJ for each mole of atoms, against a bar of 2.5, and the energy above rivals is unchecked.", "properties": {"change of volume": {"bar": "missed, with an error in an additive's effect of 1.01 percentage points in alloys with Fe or Co, the only ones that missed, against a bar of 1 and 1.7 for predicting no change", "least_change_taken_as_resolved": "2.2 percentage points"}, "heat of reaction": {"bar": "missed, with an error in a change of 11 kJ for each mole of atoms, against a bar of 8 and 27 for predicting no change", "least_change_taken_as_resolved": "11.1 kJ/mol of atoms"}}}, "warnings": "The compound is in the lowest of the ordered structures that were tried, which isn't always the one that is known, and it may form only when hot or under pressure. Most measured compounds of Cu, Ni, Fe and Co give out more heat than is calculated, so a positive heat needn't mean that one doesn't form. The rivals are the elements and a list of binary compounds, calculated in the same way, with no solid solutions or ternary compounds. Phonons aren't tested.", "volume_change_on_forming_from_the_solid_elements_percent": -13.27, "heat_of_formation_kJ_per_mole_of_atoms": -47.8, "energy_above_its_rivals_kJ_per_mole_of_atoms": 11.94, "rivals_lowest_mixture_by_shares_of_the_atoms": {"Bi": 0.05, "Ni5Al3": 0.2, "NiAl": 0.75}, "largest_move_of_an_atom_on_relaxing_angstrom": 0.12, "largest_strain_of_the_cells_shape_percent": 0.6, "passes_the_test_of_stability": false, "test_of_stability": "On relaxing, no atom moves by over 0.6 Å and the cell's shape strains by at most 12%. The crystal also lies at most 5 kJ for each mole of atoms above its rivals, or, if the compound without additives already lies above its own rivals, at most 5 kJ more than that.", "volume_cubic_angstrom_per_atom": 12.37, "density_g_per_cm3": 6.972, "structure_before_relaxing": {"cell_angstrom": [[6.537, 0.0, 0.0], [-2.6148, 5.9912, 0.0], [-1.3074, -0.5706, 6.3794]], "symbols": ["Ni", "Al", "Ni", "Al", "Ni", "Al", "Ni", "Al", "Ni", "Al", "Ni", "Al", "Ni", "Al", "Ni", "Al", "Ni", "Al", "Ni", "Bi"], "fractional_positions": [[0.75, -0.0, 0.75], [0.5, 0.2, 0.6], [0.75, 0.2, 0.35], [0.5, 0.4, 0.2], [0.25, 0.0, 0.25], [0.0, 0.2, 0.1], [0.75, 0.4, 0.95], [0.5, 0.6, 0.8], [0.25, 0.2, 0.85], [0.0, 0.4, 0.7], [0.75, 0.6, 0.55], [0.5, 0.8, 0.4], [0.25, 0.4, 0.45], [0.0, 0.6, 0.3], [0.75, 0.8, 0.15], [0.5, 0.0, 0.0], [0.25, 0.6, 0.05], [-0.0, 0.8, 0.9], [0.25, 0.8, 0.65], [0.0, 0.0, 0.5]]}, "structure_after_relaxing": {"cell_angstrom": [[6.5007, 0.0088, 0.0068], [-2.5923, 5.9604, -0.0308], [-1.2942, -0.5996, 6.3826]], "symbols": ["Ni", "Al", "Ni", "Al", "Ni", "Al", "Ni", "Al", "Ni", "Al", "Ni", "Al", "Ni", "Al", "Ni", "Al", "Ni", "Al", "Ni", "Bi"], "fractional_positions": [[0.73853, -0.00769, 0.76181], [0.5121, 0.20031, 0.60398], [0.73999, 0.20982, 0.33958], [0.50198, 0.40671, 0.20092], [0.26147, 0.00769, 0.23819], [-0.00024, 0.20531, 0.08883], [0.74921, 0.39946, 0.95128], [0.49802, 0.59329, 0.79908], [0.26115, 0.20588, 0.8658], [0.00042, 0.40887, 0.70507], [0.74052, 0.58475, 0.55479], [0.4879, 0.79969, 0.39602], [0.25948, 0.41525, 0.44521], [-0.00042, 0.59113, 0.29493], [0.73885, 0.79412, 0.1342], [0.5, 0.0, -0.0], [0.25079, 0.60054, 0.04872], [0.00024, 0.79469, 0.91117], [0.26001, 0.79018, 0.66042], [-0.0, 0.0, 0.5]]}, "additives_sites": "One ordered arrangement, the lowest that the learned potential PET-MAD found on relaxing candidates. It also gave the starting volume.", "unused_percentage": "Where the design's additive is \"none\", nothing is added, and the percentage beside it has no effect.", "run_times": ["search of arrangements with the learned potential PET-MAD (20 atoms): 15 s on 16 vCPUs (AMD EPYC).", "r²SCAN relaxation of the cell, 2 runs (20 atoms): 549 to 651 s each on 16 vCPUs (Intel Xeon).", "r²SCAN bands in the DFT code (20 atoms): 78 s on 16 vCPUs (AMD EPYC)."]}